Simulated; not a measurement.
{"formula": "Zn5Se4S", "space_group": "R3m", "property": "refractive index and optical absorption", "method": {"name": "r²SCAN by independent particles, moved to HSE06's gap, without excitons, local fields, phonons or spin–orbit coupling", "program": "dft", "known_error": "In our tests on 54 crystals with direct gaps over 1.2 eV, it missed the refractive index measured below the gap by 3% on average, while Abbe numbers were about a quarter too high, and absorption near the edge was often only half the measured."}, "notes": ["The onsets share the error of HSE06's gap. In our tests on 150 semiconductors to which it gave 1 to 4 eV, HSE06 missed the measured gap by 0.3 eV on average, and was up to about 1 eV too narrow in ionic ones.", "The remaining notes are on the crystal's structure and ground state.", "The gap in r²SCAN is typically 20 to 30% too narrow, by our tests."], "caution": "Some of these results are doubtful; see the notes after them.", "values": {"refractive_index_at_long_wavelengths": 2.43, "electronic_permittivity": 5.9, "refractive_index_at_589_nm": 2.58, "birefringence_at_long_wavelengths": 0.002, "birefringence_at_589_nm": 0.001, "abbe_number": null, "onset_of_direct_absorption_at_1_per_μm_eV": 2.52, "onset_above_band_gap_eV": 0.06, "onset_of_direct_absorption_at_10_per_μm_eV": 3.88, "direct_absorption_at_589_nm_per_μm": 0, "efficiency_of_an_ideal_solar_cell_0.5_μm_thick_by_direct_absorption_percent": 11.8}, "structure": {"cell": {"a": 3.967, "c": 48.601}, "sites": [["Zn", "3a", 0, 0, 0], ["Zn", "3a", 0, 0, 0.1978], ["Zn", "3a", 0, 0, 0.3956], ["Zn", "3a", 0, 0, 0.5988], ["Zn", "3a", 0, 0, 0.7968], ["Se", "3a", 0, 0, 0.1474], ["Se", "3a", 0, 0, 0.5484], ["Se", "3a", 0, 0, 0.7464], ["Se", "3a", 0, 0, 0.9494], ["S", "3a", 0, 0, 0.3476]], "relaxed_in": "r²SCAN", "starting_structure": "a calculated one from the Materials Project"}, "ground_state": {"method": "r²SCAN", "program": "dft", "energy_above_hull_meV_per_atom": 8, "magnetic_order": "none"}, "notes_on_the_results": {"notes": ["Every transition is moved up by 0.56 eV, which makes the least direct gap 2.46 eV, as in HSE06. That is also its band gap.", "The transition across r²SCAN's least direct gap, at Γ, is allowed: its Kane energy 2|p|²/m is 6.7 eV, as a mean over polarisations (10 across c and 0.00 along c). That is summed over the 2 transitions within about 0.03 eV of the lowest. Another strong transition lies only 0.11 eV higher, and isn't counted.", "Some polarisation reaches 1 per μm at 2.49 eV, and at 2.59 eV all of them do, a spread of 0.10 eV. By axis, it is first reached at 2.49 eV across c and 2.59 eV along c.", "Up to 9 eV, the mean ε₂, smoothed, has peaks of 19 at 6.5 eV and 8.6 at 8.1 eV.", "The mean index rises by 0.1824 from 656 to 486 nm, for an Abbe number of 8.7, which doesn't count, since the crystal absorbs at or near those wavelengths.", "Sunlight (AM1.5G) offers 6.7 mA/cm² above the band gap of 2.46 eV, of which a film 500 nm thick on a mirror, with no reflection at its front, absorbs 5.9. With only the radiative loss of a perfect absorber with that gap, a film's efficiency would be 11.8%.", "Spin–orbit coupling, which is left out, narrows the least direct gap by 0.14 eV, and may move the onsets by as much."]}, "run_times": {"this_property": ["HSE06 single point (10 atoms, 49 k-points): 30 s on 16 vCPUs (AMD EPYC).", "r²SCAN single point with independent-particle optics, 2 runs (10 atoms, 100 k-points): 12 s (1 k-point for the optics, 18 empty bands) and 6.2 min (42 empty bands) on 4 vCPUs.", "Together these used 33 vCPU-minutes."]}}